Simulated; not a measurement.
{"property": "core-level binding energies and their shifts (XPS)", "surface": "bare Ta(110)", "species": "HBr (hydrogen bromide), after a reaction on the surface. It is split into Br (bonded to the surface's Ta) and H (bonded to the surface's Ta). Within the adsorbate 1 Br–H bond opened.", "structure_from": "r²SCAN+rVV10 in our DFT code relaxed it, after a search with a learned potential. That search was for the whole adsorbate and met this product on the way, so other products may lie lower, and the barrier to it wasn't calculated. In that functional it lies at -4.16 eV from the clean slab and the free adsorbate.", "series": ["Core levels of the products of the adsorption of the hydrides of Ge, As, Se and Br on bare Ta(110), changing the element", "Core levels of the products of the adsorption of the hydrogen halides on bare Ta(110), changing the halogen", "Core levels of the products of the adsorption of HBr on the close-packed faces of bare metals, changing the metal"], "slab": "The slab was cut from the bulk crystal, with 4 atomic layers. The lowest 2 are held at the bulk's places. Here its cell has 64 Ta, Br and H in all, on 1.23 nm², which makes 0.81 of the added species per nm².", "definition": "A binding energy is the energy that takes one electron out of that atom's core shell, with the other electrons relaxed and the nuclei held, as in the main line of an X-ray photoelectron spectrum (XPS). It counts from the Fermi level. For a shift from a gas, the clean face's work function is added. A shift is this line less the other, so that a positive one is a higher binding energy. Its initial-state part is the change in the depth of the shell's Kohn–Sham level without a hole, and its final-state part is the rest, which is negative where the hole is better screened. Satellites, multiplets and vibrations are left out.", "method": "Plane-wave PAW DFT in VASP 6.6.1, in r²SCAN, RPBE and PBEsol, all on that one structure, with a cutoff of 450 eV, real-space projectors, Gaussian smearing of 0.15 eV, a shifted 3×3 mesh, and the Coulomb kernel cut off across the vacuum. The PAW files are Ta_pv, Br_GW and H. Each energy is the difference of two self-consistent total energies, with and without the hole (ΔSCF). The hole is spherical and has no spin, and the rest of the core is frozen. The runs have no spin. The electron goes to the Fermi level. Our own classical correction, for a charge and its mirror image with the calculated dipole, takes out the repulsion of the hole's periodic images. Charges are Bader's, from critic2, and count the hole's own. They're only a rough guide to a shift, since a hole makes its atom's basin swell, and the border between two atoms of one element moves easily. So a species' gain of Bader electrons overstates what the hole draws from the slab, most of all where its atom is bonded to the surface. A bond here is a distance within about 0.4 Å of the sum of two covalent radii.", "scale": "The calculation gives only differences, so each functional is made to match one measured line of each element, which no shift depends on: Br 3d5/2 at 77.36 eV in HBr gas (as given by Beach, 1985); Ta 4f7/2 at 21.6 eV from the Fermi level in tantalum (as given by the X-Ray Data Booklet).", "known_errors": "Our lab check was on faces of metals, clean and with atoms or small molecules. r²SCAN missed 19 measured shifts of the substrate's own top atoms by 0.07 eV on average, or 20% of their mean size (RPBE by 0.06 eV and PBEsol by 0.06 eV), and by 0.1 at most, and had the right sign in 15 of the 15 of 0.2 eV or more. It missed 34 binding energies by 0.20 eV on average, or 0.05% (RPBE by 0.26 eV and PBEsol by 0.27 eV), and by 0.7 at most. In a change of those from one species or surface to another it missed by 0.29 eV, or 23% of the changes' mean size. That met our own marks. On the molecules by which we chose the PAW files, r²SCAN's shifts differed on average from those of all-electron PySCF, whose whole core relaxes, by 0.08 eV for Br (3%; 4 molecules; 0.01 eV in the final-state part alone) and 0.19 eV for Ta (6%; 3 molecules; 0.07 eV in the final-state part alone). In tests on Al, Cu or Ru, a line moved by 0.02 eV on average and 0.07 at most with the holes twice as far apart, at the same coverage (6 holes, in PBEsol); by 0.01 eV on average and 0.02 at most with a finer k-mesh (6 holes, in PBEsol); by 0.04 eV on average and 0.14 at most with a cutoff of 600 eV and exact projectors (6 holes, in r²SCAN). At the top of a tall species the holes' distance moved one by 0.11 eV. No thicker slab of a metal was tested. No shift of a surface species from a free molecule was checked against measurements, and such a one also has the error of the face's vacuum level. The lines are for this coverage, and include the field of the species in the other cells. In three PBEsol tests outside metals, a quarter of the coverage moved a line by 0.14 to 0.37 eV, or 14 to 27% of the species' change to the vacuum level. A line also depends on its structure: bonds 0.02 Å shorter moved one molecule's Hf 4f by 0.22 eV.", "substrate": {"about": "Its own lines are of a hole in a supercell of 64 atoms of the bulk crystal, at the slab's calculated lattice. The scales' crystals have lattices of their own, so even a pure metal's line can differ a little from the one that sets its scale.", "binding_energy_eV": {"Ta 4f7/2": {"r²SCAN": 21.57, "RPBE": 21.57, "PBEsol": 21.57}}, "clean_face's_work_function_eV": {"r²SCAN": 4.89, "RPBE": 4.66, "PBEsol": 4.88}, "work_function_with_the_species_in_r²SCAN_eV": 4.68}, "lines": [{"line": "Br 3d5/2", "atom": "Br1", "which_is": "Br, bonded to 4 Ta of the surface", "atoms_like_it_with_itself": 1, "bond_lengths_ang": {"surface Ta": [2.65, 2.67, 2.94, 3.21]}, "height_over_the_clean_face's_outermost_heavy_atom_ang": 2.0, "binding_energy_eV": {"r²SCAN": 70.11, "RPBE": 70.16, "PBEsol": 70.13}, "shifts": [{"from": "free HBr's Br bonded to H", "eV": {"r²SCAN": -2.37, "RPBE": -2.54, "PBEsol": -2.35}, "initial-state_part_in_r²SCAN_eV": 1.51, "final-state_part_in_r²SCAN_eV": -3.88}], "in_r²SCAN": {"bader_charge_without_and_with_the_hole_e": [-0.64, -0.12], "species'_gain_of_bader_electrons_with_the_hole": 0.48, "correction_for_the_hole's_images_already_included_eV": -0.01}}, {"line": "Ta 4f7/2", "atom": "Ta2", "which_is": "surface Ta bonded to H and 10 Ta, and to Br of the species", "atoms_like_it_with_itself": 1, "bond_lengths_ang": {"H": [2.03], "Ta": "2.81 to 3.31", "species Br": [2.94]}, "height_over_the_clean_face's_outermost_heavy_atom_ang": 0.1, "binding_energy_eV": {"r²SCAN": 22.19, "RPBE": 22.16, "PBEsol": 22.16}, "shifts": [{"from": "the substrate's own line", "eV": {"r²SCAN": 0.63, "RPBE": 0.59, "PBEsol": 0.6}, "initial-state_part_in_r²SCAN_eV": 0.74, "final-state_part_in_r²SCAN_eV": -0.11}], "in_r²SCAN": {"bader_charge_without_and_with_the_hole_e": [0.26, -0.43], "correction_for_the_hole's_images_already_included_eV": 0.0}}, {"line": "Ta 4f7/2", "atom": "Ta3", "which_is": "surface Ta bonded to H and 10 Ta", "atoms_like_it_with_itself": 2, "bond_lengths_ang": {"H": [2.01], "Ta": "2.76 to 3.34"}, "height_over_the_clean_face's_outermost_heavy_atom_ang": 0.0, "binding_energy_eV": {"r²SCAN": 21.92, "RPBE": 21.9, "PBEsol": 21.9}, "shifts": [{"from": "the substrate's own line", "eV": {"r²SCAN": 0.35, "RPBE": 0.33, "PBEsol": 0.34}, "initial-state_part_in_r²SCAN_eV": 0.44, "final-state_part_in_r²SCAN_eV": -0.09}], "in_r²SCAN": {"bader_charge_without_and_with_the_hole_e": [0.09, -0.61], "range_of_the_like_atoms'_initial-state_shifts_from_this_one_eV": [0.0, 0.13], "correction_for_the_hole's_images_already_included_eV": 0.0}}, {"line": "Ta 4f7/2", "atom": "Ta4", "which_is": "surface Ta bonded to 10 Ta, and to Br of the species", "atoms_like_it_with_itself": 3, "bond_lengths_ang": {"Ta": "2.77 to 3.53", "species Br": [2.65]}, "height_over_the_clean_face's_outermost_heavy_atom_ang": 0.0, "binding_energy_eV": {"r²SCAN": 22.05, "RPBE": 22.01, "PBEsol": 22.02}, "shifts": [{"from": "the substrate's own line", "eV": {"r²SCAN": 0.49, "RPBE": 0.45, "PBEsol": 0.45}, "initial-state_part_in_r²SCAN_eV": 0.59, "final-state_part_in_r²SCAN_eV": -0.1}], "in_r²SCAN": {"bader_charge_without_and_with_the_hole_e": [0.08, -0.61], "correction_for_the_hole's_images_already_included_eV": 0.0}}], "agreement_of_the_functionals": {"shifts_whose_sign_they_agree_on": 4, "shifts_whose_sign_they_disagree_on": 0, "their_mean_span": "0.07 eV, or 8% of the shifts' mean size"}, "clean_face's_top_atoms'_binding_energies_in_r²SCAN_eV": ["Ta bonded to 10 Ta, 0.0 Å deep: 21.91", "Ta bonded to 14 Ta, 2.2 Å deep: 21.58"], "structure": {"about": "In Å, with z along the outward normal. The atoms with lines are numbered, and the rest of the species and the slab's nearest atoms follow.", "cell_ang": [[11.41, 0.0, 0.0], [-3.803, 10.757, 0.0], [0.0, 0.0, 19.0]], "atoms": ["Br1 0.00 0.00 0.00", "Ta2 -1.80 1.28 -1.94", "Ta3 -4.65 1.32 -2.03", "Ta4 -0.85 -1.54 -1.99", "H -3.29 0.34 -0.93", "Ta 1.13 1.38 -1.98", "Ta -3.69 2.63 -4.26", "Ta -1.79 -2.77 -4.28", "Ta -5.59 -0.06 -4.25", "Ta 0.14 -4.13 -2.03", "Ta -2.72 -0.06 -4.23", "Ta 0.12 -0.06 -4.20", "Ta -0.83 2.62 -4.25", "Ta -2.74 3.96 -2.02", "Ta -3.68 -1.38 -1.99", "Ta -5.61 4.00 -2.02", "Ta -7.50 1.29 -2.02", "Ta 2.08 -1.42 -1.99", "Ta -2.73 -4.08 -2.02", "Ta 1.08 -2.75 -4.24", "Ta -6.54 2.63 -4.26", "Ta 0.10 3.98 -2.03", "Ta -6.54 -1.43 -2.01"]}, "run_times": ["the ground state of a slab in VASP, in PBEsol and then RPBE and then r²SCAN (66 atoms): 1,137 s on 16 vCPUs (AMD EPYC).", "a core hole of a slab in VASP, in PBEsol and then RPBE and then r²SCAN, 4 runs (66 atoms): 1,591 to 2,352 s each on 16 vCPUs (AMD EPYC, Intel Xeon)."]}